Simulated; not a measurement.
{"formula": "YNbCo4B4", "space_group": "P4/mmm", "property": "relaxed structure and formation energy", "method": {"name": "r²SCAN", "program": "dft", "known_error": "On alloys and other crystals with few anions or none in our tests, it missed measured formation enthalpies by 0.05 eV per atom and volumes by 1.5% on average. Its competing phases and elements may have used any of our builds. Put on one zero, their energies agreed within 0.13 meV per atom in nine of ten, but about one magnetic run in fifty ended in another state."}, "notes": ["A learned potential took the relaxation's first steps, and DFT finished it. No distortion of lower symmetry was looked for, except any that an order of spins or orbitals brings, so the crystal may be unstable against one.", "The hull is built from a list of measured and predicted phases of these elements, in the same method. Most of those were relaxed by a learned potential and then loosely by DFT, which in a few left the potential's cell as it was.", "In our tests the cohesive energies of 22 transition metals missed by 0.4 eV per atom on average, and a compound carries its elements' errors in proportion.", "The states at the Fermi level are averaged over about 0.1 eV.", "A label such as B1 counts that element's sites, in the structure's order.", "Our list of phases has no other structure of this formula, so none was compared.", "r²SCAN puts the magnetic metals Cr, Fe and Co too low in energy beside many of their compounds, so one that has been made can seem unstable, most of all where that element is among its competing phases. In our tests, the formation energies of CoSb, Co₂P, Zr₂Co, HfCo₂, FeGe, FeSi and Cr₃Si lay about 0.1 to 0.2 eV per atom above measured ones, but those of Pt's alloys with Cr or Fe (CrPt₃, FePt, FePt₃ and Fe₃Pt) lay about as far below."], "values": {"formation_energy_eV_per_atom": -0.47, "energy_above_hull_meV_per_atom": 42, "cohesive_energy_eV_per_atom": 5.89, "band_gap_eV": 0.0, "states_at_fermi_level_per_eV_per_atom": 0.59, "unenhanced_sommerfeld_coefficient_mJ_per_K2_per_mol_of_atoms": 1.4, "density_g_per_cm3": 7.21, "volume_Å3_per_atom": 10.62, "magnetic_order": "none", "dimensions_of_bonding": 3, "is_polar": false, "nearest_neighbours_Å": {"B–B": 1.88, "Co–B": 1.97, "Nb–B": 2.62, "Y–B": 2.84}, "neighbours": {"Y": "8 B at 2.84 Å, 8 Co at 2.95 Å and 4 Y at 3.46 Å [YB₈ cube; 2 more B at 3.50 Å]", "Nb": "8 B at 2.62 Å, 8 Co at 2.69 Å and 4 Nb at 3.46 Å [2 more B at 3.01 Å]", "Co": "4 B (2 at 1.97 and 2 at 2.06 Å), 4 Co at 2.44 Å, 2 Nb at 2.69 Å and 2 Y at 2.95 Å [CoB₄ tetrahedron, angles 105 to 122°]", "B1": "1 B at 1.88 Å, 4 Co at 2.06 Å and 4 Nb at 2.62 Å", "B2": "4 Co at 1.97 Å and 4 Y at 2.84 Å"}, "lowest_mixture_of_other_formulas": [{"formula": "YCo2B2", "space_group": "I4/mmm", "share_of_atoms": 0.5, "formation_energy_eV_per_atom": -0.526, "structure_is_from": "the Materials Project"}, {"formula": "NbCoB2", "space_group": "Pnma", "share_of_atoms": 0.4, "formation_energy_eV_per_atom": -0.622, "structure_is_from": "our own calculations"}, {"formula": "Co", "share_of_atoms": 0.1}], "energy_above_that_mixture_meV_per_atom": 42}, "structure": {"cell": {"a": 3.457, "c": 8.884}, "sites": [["Y", "1a", 0, 0, 0], ["Nb", "1d", 0.5, 0.5, 0.5], ["Co", "4i", 0, 0.5, 0.2686], ["B", "2g", 0, 0, 0.3943], ["B", "2h", 0.5, 0.5, 0.1617]], "relaxed_in": "r²SCAN", "before_relaxation": {"source": "a calculated one, made by putting other elements into a structure from the Materials Project or the Crystallography Open Database and relaxing it with the learned potential PET-OMat", "space_group": "P4/mmm", "cell": {"a": 3.469, "c": 8.942}, "sites": [["Y", "1a", 0, 0, 0], ["Nb", "1d", 0.5, 0.5, 0.5], ["Co", "4i", 0, 0.5, 0.2664], ["B", "2g", 0, 0, 0.3957], ["B", "2h", 0.5, 0.5, 0.1595]]}}, "notes_on_the_results": {"notes": ["The formation energy is relative to hcp Y (ferromagnetic in r²SCAN, unlike the real metal; the moments lower that metal by about 40 meV per Y atom), bcc Nb, ferromagnetic fcc Co (lower in r²SCAN than its usual form) and α-rhombohedral B.", "No lower state came from starting with parallel or opposed spins."]}, "run_times": {"relaxation_and_ground_state": ["r²SCAN single point, 11 runs: from 9 s (10 atoms, 294 k-points, light settings) to 38 s (20 atoms, 144 k-points, spin-polarised, light settings) on 4 vCPUs, summing to 3.3 min.", "r²SCAN single point (20 atoms, 147 k-points, spin-polarised, light settings): 11 s on 16 vCPUs (AMD EPYC).", "r²SCAN relaxation (10 atoms, 384 k-points, 5 steps): 18 s on 4 vCPUs (Intel Xeon).", "r²SCAN single point with band energies (10 atoms, 384 k-points, bands at 205 k-points): 9 s on 16 vCPUs (AMD EPYC).", "Together these used 20 vCPU-minutes."]}}